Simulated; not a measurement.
{"film": "amorphous InGaZnO₄ (cooled at 3 K/ps)", "defect": "one H in an oxygen vacancy", "method": "Plane-wave PAW DFT in VASP 6.6.1, with the potentials In_d, Ga_d_GW, Zn, O and H, at 450 eV, in a periodic amorphous cell of about 72 metal atoms, made self-consistent at the one k-point (¼, ¼, ¼). Each run begins with a rough one in PBEsol, which in a charged cell gives a BRMIX warning, as it starts from neutral atoms. Every run is a single point at a structure that r²SCAN relaxed in our DFT code, in a cell that a learned potential had quenched. A defect's structure is a minimum from a search about one site. It needn't be the lowest there, nor its charge the stable one. The cell has one defect for about 100 O, and a uniform background cancels any charge. Its O are matched to the perfect film's by the least movement, which also names any vacant site, and a distance from the defect is from the nearest of that site and its H. r²SCAN and LAK are meta-GGAs, and HSE06 is a screened hybrid. A shift is a core electron's binding energy, as XPS sees it, less its element's mean in the perfect cell. An initial-state shift has no hole, and is that of the depth of r²SCAN's 1s level, for the metals too. A shift with the hole comes from the cost in total energy of taking an electron from one atom's O 1s, In 3d, Ga 2p or Zn 2p shell and out of the cell, while the valence electrons relax, without spin, and the atoms and the other core electrons are held. That cost less the 1s level's depth is set against its mean over eight O, or two atoms of that metal, drawn at random from the perfect cell, and the difference is added to the initial-state shift. A defect's cell is aligned with the perfect one on the levels of the half of the atoms that lie furthest from the defect. The atoms described are any hydroxyl's O, the nearest metal to any H on metal and, where electrons are trapped, the nearby metal or pair of metals whose spheres gain most s electrons in r²SCAN. Beside an H, those must also match the metals that hold the electrons in our DFT code. If that leaves no O or no metal, the most changed one is added, which is that within 4 Å whose 1s level the defect moves most, up or down. In, Ga and Zn count as bonded to O within 2.65, 2.35 and 2.5 Å, and to H within 2.45, 2.2 and 2.25, and H to O within 1.3. Sites with no such form, which can be most of them, give no value. Two sites that lead to one form count once, and a quantity is over those that have it in all its methods.", "film's_making": "The film is modelled by 8 cubic, periodic and stoichiometric cells of 168 atoms, with no surface and no hydrogen of their own. A learned potential cooled each from a melt, at 3 K/ps from 1,900 to 700 K, at no pressure. r²SCAN relaxed the cells to zero pressure, though a cube keeps a shear stress of about 1 GPa, and aged them: it put a vacancy (neutral, and +2) or a proton at each O, or a hydride beside each metal atom, relaxed, undid that and relaxed again, and kept any form that was over 0.04 eV lower with no O–O or metal–metal bond. A wider search can still find lower ones. A sputtered or ALD film isn't made so, and its structure may differ.", "known_errors": "An initial-state shift can have the wrong sign beside a defect: in our first 450 or so defects, r²SCAN's hole added 0.4 to 1.0 eV at a hydroxyl, and took 0.3 to 1.0 eV from a metal with trapped electrons, 0.2 ± 0.1 from a hydride's metal and 0.1 ± 0.2 from an O beside a vacancy. Beside a charged defect that was alone, with no free carriers, the shifts would be roughly 0.2 eV higher for each positive charge and lower for each negative one, which can be 100% of them, and that isn't added. The few drawn atoms leave the zero of the shifts with a hole unsure by about 0.04 eV, or 8% of a shift of 0.5 eV. In five defects' cells, a cutoff of 600 eV or four k-points moved r²SCAN's shifts by at most 0.01 eV, or 2% of their mean size. Between gases, such shifts were within about 5% of those of PySCF with all electrons, though each metal had only two or three gases. No larger cell was tried, and no second code has repeated a film.", "lab_check": "Against hydroxyls' measured O 1s shifts in eight crystalline hydroxides and oxyhydroxides, r²SCAN's were 14% (0.16 eV) off on average, mostly too small, which passes our bar of 25%. LAK's and HSE06's were 12% off. In amorphous InGaZnO₄, ZnGa₂O₄ and ZnAl₂O₄, seven separations of O 1s from a metal's line, less the same in that metal's own oxide, were 92% (0.23 eV) off in r²SCAN, which misses that bar, though the sources themselves scatter by 0.1 to 0.3 eV. The shifts of metal–metal bonds in GaSe and InSe had the right sign and were 33% too small, but are too few for a test. No shift at a vacancy or a hydride was checked.", "summary_of": "XPS shifts", "density_g/cm³": 5.88, "cells": 8, "the Ga 2p shift of a metal with a share of the trapped electrons at charge −1 (with two electrons trapped on metals), with the hole, in eV": {"values": 24, "how_many_of_those_are_of_a_form_that": {"is shallow in r²SCAN, and may ionise in a larger cell": 11, "lies over another that a wider search found at its site": 13, "is of a sort that in HSE06 is almost never as stable as charge +1, except in Ga-rich films with no In": 24, "leaves a lasting rearrangement of the film": 2}, "mean": {"r²SCAN": -0.51, "LAK": -0.54, "HSE06": -0.53}, "standard_deviation": {"r²SCAN": 0.23, "LAK": 0.24, "HSE06": 0.25}, "least": {"r²SCAN": -0.95, "LAK": -1.01, "HSE06": -1.01}, "most": {"r²SCAN": -0.15, "LAK": -0.17, "HSE06": -0.15}}, "the Ga 2p shift of the nearest metal to an H on metal at charge +1, with the hole, in eV": {"values": 10, "how_many_of_those_are_of_a_form_that": {"leaves a lasting rearrangement of the film": 5}, "mean": {"r²SCAN": 0.22, "LAK": 0.23, "HSE06": 0.24}, "standard_deviation": {"r²SCAN": 0.25, "LAK": 0.25, "HSE06": 0.26}, "least": {"r²SCAN": -0.07, "LAK": -0.09, "HSE06": -0.06}, "most": {"r²SCAN": 0.62, "LAK": 0.61, "HSE06": 0.69}}, "the Ga 2p shift of the nearest metal to an H on metal at charge −1 (with two electrons trapped on metals), with the hole, in eV": {"values": 7, "how_many_of_those_are_of_a_form_that": {"is shallow in r²SCAN, and may ionise in a larger cell": 4, "lies over another that a wider search found at its site": 6, "is of a sort that in HSE06 is almost never as stable as charge +1, except in Ga-rich films with no In": 7, "leaves a lasting rearrangement of the film": 1}, "mean": {"r²SCAN": -0.19, "LAK": -0.2, "HSE06": -0.2}, "standard_deviation": {"r²SCAN": 0.29, "LAK": 0.29, "HSE06": 0.31}, "least": {"r²SCAN": -0.63, "LAK": -0.64, "HSE06": -0.69}, "most": {"r²SCAN": 0.16, "LAK": 0.14, "HSE06": 0.18}}, "the In 3d shift of a metal with a share of the trapped electrons at charge −1 (with two electrons trapped on metals), with the hole, in eV": {"values": 23, "how_many_of_those_are_of_a_form_that": {"is shallow in r²SCAN, and may ionise in a larger cell": 8, "lies over another that a wider search found at its site": 11, "is of a sort that in HSE06 is almost never as stable as charge +1, except in Ga-rich films with no In": 23, "leaves a lasting rearrangement of the film": 3}, "mean": {"r²SCAN": -0.32, "LAK": -0.32, "HSE06": -0.35}, "standard_deviation": {"r²SCAN": 0.22, "LAK": 0.23, "HSE06": 0.23}, "least": {"r²SCAN": -0.6, "LAK": -0.61, "HSE06": -0.67}, "most": {"r²SCAN": 0.12, "LAK": 0.14, "HSE06": 0.11}, "mean_by_the_atom's_neighbours,_or_for_a_hydroxyl's_H_by_its_O's": {"3 O (6 values)": {"r²SCAN": -0.28, "LAK": -0.27, "HSE06": -0.3}, "4 O (6 values)": {"r²SCAN": -0.42, "LAK": -0.43, "HSE06": -0.48}, "5 O (6 values)": {"r²SCAN": -0.41, "LAK": -0.42, "HSE06": -0.45}}}, "the In 3d shift of the nearest metal to an H on metal at charge +1, with the hole, in eV": {"values": 5, "how_many_of_those_are_of_a_form_that": {"leaves a lasting rearrangement of the film": 1}, "mean": {"r²SCAN": 0.19, "LAK": 0.2, "HSE06": 0.2}, "standard_deviation": {"r²SCAN": 0.41, "LAK": 0.43, "HSE06": 0.44}, "least": {"r²SCAN": -0.31, "LAK": -0.31, "HSE06": -0.3}, "most": {"r²SCAN": 0.67, "LAK": 0.71, "HSE06": 0.74}}, "the In 3d shift of the nearest metal to an H on metal at charge −1 (with two electrons trapped on metals), with the hole, in eV": {"values": 6, "how_many_of_those_are_of_a_form_that": {"is shallow in r²SCAN, and may ionise in a larger cell": 3, "lies over another that a wider search found at its site": 4, "is of a sort that in HSE06 is almost never as stable as charge +1, except in Ga-rich films with no In": 6}, "mean": {"r²SCAN": -0.1, "LAK": -0.1, "HSE06": -0.12}, "standard_deviation": {"r²SCAN": 0.32, "LAK": 0.32, "HSE06": 0.33}, "least": {"r²SCAN": -0.58, "LAK": -0.57, "HSE06": -0.6}, "most": {"r²SCAN": 0.23, "LAK": 0.24, "HSE06": 0.23}}, "the O 1s shift of the most changed O within 4 Å at charge +1, with the hole, in eV": {"values": 24, "how_many_of_those_are_of_a_form_that": {"leaves a lasting rearrangement of the film": 7}, "mean": {"r²SCAN": -0.04, "LAK": -0.04, "HSE06": -0.04}, "standard_deviation": {"r²SCAN": 0.45, "LAK": 0.46, "HSE06": 0.48}, "least": {"r²SCAN": -1.18, "LAK": -1.21, "HSE06": -1.25}, "most": {"r²SCAN": 0.89, "LAK": 0.92, "HSE06": 0.93}, "mean_by_the_atom's_neighbours,_or_for_a_hydroxyl's_H_by_its_O's": {"In2Ga (3 values)": {"r²SCAN": -0.25, "LAK": -0.22, "HSE06": -0.25}, "InGa2 (4 values)": {"r²SCAN": 0.35, "LAK": 0.37, "HSE06": 0.37}, "InGaZn (3 values)": {"r²SCAN": -0.27, "LAK": -0.27, "HSE06": -0.26}}}, "the O 1s shift of the most changed O within 4 Å at charge −1 (with two electrons trapped on metals), with the hole, in eV": {"values": 29, "how_many_of_those_are_of_a_form_that": {"is shallow in r²SCAN, and may ionise in a larger cell": 13, "lies over another that a wider search found at its site": 16, "is of a sort that in HSE06 is almost never as stable as charge +1, except in Ga-rich films with no In": 29, "leaves a lasting rearrangement of the film": 3}, "mean": {"r²SCAN": -0.39, "LAK": -0.41, "HSE06": -0.41}, "standard_deviation": {"r²SCAN": 0.37, "LAK": 0.38, "HSE06": 0.38}, "least": {"r²SCAN": -1.16, "LAK": -1.19, "HSE06": -1.24}, "most": {"r²SCAN": 0.44, "LAK": 0.41, "HSE06": 0.41}, "mean_by_the_atom's_neighbours,_or_for_a_hydroxyl's_H_by_its_O's": {"Ga2Zn (3 values)": {"r²SCAN": -0.28, "LAK": -0.3, "HSE06": -0.3}, "GaZn2 (3 values)": {"r²SCAN": -0.57, "LAK": -0.59, "HSE06": -0.62}, "InGa2 (4 values)": {"r²SCAN": -0.34, "LAK": -0.34, "HSE06": -0.36}, "InGaZn (6 values)": {"r²SCAN": -0.48, "LAK": -0.5, "HSE06": -0.52}}}, "the Zn 2p shift of a metal with a share of the trapped electrons at charge −1 (with two electrons trapped on metals), with the hole, in eV": {"values": 9, "how_many_of_those_are_of_a_form_that": {"lies over another that a wider search found at its site": 7, "is of a sort that in HSE06 is almost never as stable as charge +1, except in Ga-rich films with no In": 9, "is shallow in r²SCAN, and may ionise in a larger cell": 7}, "mean": {"r²SCAN": -0.1, "LAK": -0.14, "HSE06": -0.17}, "standard_deviation": {"r²SCAN": 0.18, "LAK": 0.19, "HSE06": 0.19}, "least": {"r²SCAN": -0.42, "LAK": -0.48, "HSE06": -0.49}, "most": {"r²SCAN": 0.09, "LAK": 0.06, "HSE06": 0.03}}, "the Zn 2p shift of the nearest metal to an H on metal at charge +1, with the hole, in eV": {"values": 9, "how_many_of_those_are_of_a_form_that": {"leaves a lasting rearrangement of the film": 1}, "mean": {"r²SCAN": 0.29, "LAK": 0.28, "HSE06": 0.29}, "standard_deviation": {"r²SCAN": 0.28, "LAK": 0.29, "HSE06": 0.3}, "least": {"r²SCAN": -0.08, "LAK": -0.12, "HSE06": -0.12}, "most": {"r²SCAN": 0.7, "LAK": 0.73, "HSE06": 0.73}}, "the Zn 2p shift of the nearest metal to an H on metal at charge −1 (with two electrons trapped on metals), with the hole, in eV": {"values": 14, "how_many_of_those_are_of_a_form_that": {"lies over another that a wider search found at its site": 5, "is of a sort that in HSE06 is almost never as stable as charge +1, except in Ga-rich films with no In": 14, "is shallow in r²SCAN, and may ionise in a larger cell": 5, "leaves a lasting rearrangement of the film": 1}, "mean": {"r²SCAN": 0.05, "LAK": 0.02, "HSE06": 0.02}, "standard_deviation": {"r²SCAN": 0.19, "LAK": 0.19, "HSE06": 0.2}, "least": {"r²SCAN": -0.43, "LAK": -0.43, "HSE06": -0.49}, "most": {"r²SCAN": 0.27, "LAK": 0.29, "HSE06": 0.24}, "mean_by_the_atom's_neighbours,_or_for_a_hydroxyl's_H_by_its_O's": {"3 O and 1 H (11 values)": {"r²SCAN": 0.11, "LAK": 0.07, "HSE06": 0.08}, "4 O and 1 H (3 values)": {"r²SCAN": -0.17, "LAK": -0.18, "HSE06": -0.2}}}, "the change from the perfect film in the mean initial-state shift of the O within 4 Å of the defect at charge +1, in eV": {"values": 24, "how_many_of_those_are_of_a_form_that": {"leaves a lasting rearrangement of the film": 7}, "mean": {"r²SCAN": 0.09}, "standard_deviation": {"r²SCAN": 0.09}, "least": {"r²SCAN": -0.07}, "most": {"r²SCAN": 0.27}}, "the change from the perfect film in the mean initial-state shift of the O within 4 Å of the defect at charge −1 (with two electrons trapped on metals), in eV": {"values": 29, "how_many_of_those_are_of_a_form_that": {"is shallow in r²SCAN, and may ionise in a larger cell": 13, "lies over another that a wider search found at its site": 16, "is of a sort that in HSE06 is almost never as stable as charge +1, except in Ga-rich films with no In": 29, "leaves a lasting rearrangement of the film": 3}, "mean": {"r²SCAN": -0.1}, "standard_deviation": {"r²SCAN": 0.07}, "least": {"r²SCAN": -0.21}, "most": {"r²SCAN": 0.09}}, "the change from the perfect film in the number of the cell's O with an initial-state shift of over +0.8 eV at charge +1": {"values": 24, "how_many_of_those_are_of_a_form_that": {"leaves a lasting rearrangement of the film": 7}, "mean": {"r²SCAN": 0.25}, "standard_deviation": {"r²SCAN": 1.33}, "least": {"r²SCAN": -3.0}, "most": {"r²SCAN": 3.0}}, "the change from the perfect film in the number of the cell's O with an initial-state shift of over +0.8 eV at charge −1 (with two electrons trapped on metals)": {"values": 29, "how_many_of_those_are_of_a_form_that": {"is shallow in r²SCAN, and may ionise in a larger cell": 13, "lies over another that a wider search found at its site": 16, "is of a sort that in HSE06 is almost never as stable as charge +1, except in Ga-rich films with no In": 29, "leaves a lasting rearrangement of the film": 3}, "mean": {"r²SCAN": -0.24}, "standard_deviation": {"r²SCAN": 0.99}, "least": {"r²SCAN": -3.0}, "most": {"r²SCAN": 2.0}}}